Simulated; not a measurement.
{"formula": "Y2MgZrO6", "space_group": "P2_1/c", "property": "large polarons", "method": {"name": "r²SCAN, by Fröhlich's model and Feynman's solution of it, from the band masses, the Born charges and the vibrations at Γ", "program": "dft", "known_error": "In our tests on six simple semiconductors and halides, the electrons' coupling lay within 20% of the value that follows from measurements in five (listed by Devreese, arXiv:cond-mat/0004497) and was half of it in CuCl (whose measured phonon we took from memory), and holes, edges of d or f bands and compounds of Pb, Bi or Po weren't tested."}, "notes": ["Masses are in electron masses, at the polar phonons' energy from each band edge, and α is the Fröhlich coupling. The model leaves out short-range forces, which can trap a carrier whatever its α.", "Here k is in the reciprocal vectors of the cell that is given.", "The remaining notes are on the crystal's structure and ground state.", "The gap in r²SCAN is typically 20 to 30% too narrow, by our tests."], "values": {"electron_frohlich_coupling": 3.37, "electron_polaron_binding_meV": 247, "electron_polaron_mass_m_e": 3.2, "hole_frohlich_coupling": 4.79, "hole_polaron_binding_meV": 366, "hole_polaron_mass_m_e": null, "mean_longitudinal_polar_phonon_meV": 70}, "structure": {"cell": {"a": 5.408, "b": 5.687, "c": 9.517, "beta": 123.51}, "sites": [["Y", "4e", 0.2239, 0.0629, 0.7464], ["Mg", "2a", 0, 0, 0], ["Zr", "2d", 0.5, 0, 0.5], ["O", "4e", 0.1273, 0.1948, 0.4361], ["O", "4e", 0.2343, 0.6977, 0.4281], ["O", "4e", 0.3825, 0.0566, 0.252]], "relaxed_in": "r²SCAN", "starting_structure": "a guess, made by putting other elements into a known structure and scaling its cell"}, "ground_state": {"method": "r²SCAN", "program": "dft", "energy_above_hull_meV_per_atom": 51, "magnetic_order": "none"}, "notes_on_the_results": {"notes": ["ε∞ is 4.09 and ε₀ is 22.8, and 1/ε∞ − 1/ε₀, as a mean over directions, is 0.200. The longitudinal polar modes that screen most lie between 40 and 86 meV.", "Electrons, at the zone-boundary point k = (0.5, 0, 0): the conductivity mass is 1.5, and α uses ⟨√m⟩² = 1.4. Summed over the polar modes, α is 3.37, and with a mean phonon of 70 meV the length √(ħ/2mω) is 6.2 Å. The polaron is bound by 247 meV, and its mass is 3.2.", "Holes, at Γ: the conductivity mass is 2.8, and α uses ⟨√m⟩² = 3.0. Summed over the polar modes, α is 4.79, and with a mean phonon of 71 meV the length √(ħ/2mω) is 4.2 Å. The polaron is bound by 366 meV, and its mass is 18. With the band's anisotropy, the coupling adds to the polaron's mass, to first order, as α = 7.23 would in a round band. By direction and band, the masses run from about 0.49 to 8.6 or more, so one mass stands for them only roughly. The polaron's mass counts as no value, since at so strong a coupling it rises steeply with any error in α, and the carrier may trap itself. Many carriers would lie further from the edge than the band was followed, so the conductivity mass and the polaron's mass are rough.", "Each band within 0.12 eV of an edge is calculated out to 0.4 Å⁻¹ from it, and interpolated smoothly between the calculated directions. The conductivity mass is from the carriers' mean squared speed in those bands, by Boltzmann's weights. Their kT is set to two fifths of the phonons' energy, so that a parabolic band's current would be carried at that energy.", "For the coupling and the range of masses, a band is taken as a parabola in each direction, which understates α and the polaron's mass where it flattens further out. Where it doesn't reach the phonons' energy, the parabola is fitted where it comes nearest to that, and is rough. In the coupling, a split-off band counts by its Boltzmann factor at 300 K, or is left out if it's over 0.04 eV away and flat in some direction. A polaron's mass is the conductivity mass times the factor that Feynman's whole solution gives for the ellipsoid that best fits its band."]}, "run_times": {"this_property": ["r²SCAN DFPT Γ-point phonons, permittivity and Born charges with their ground state (20 atoms, 36 k-points, further k-points of its own for the field's response): 60 s on 16 vCPUs (Intel Xeon).", "r²SCAN single point with band energies, 2 runs (20 atoms, 36 k-points, bands at 105 k-points): 16 to 21 s each on 16 vCPUs (Intel Xeon).", "Together these used 26 vCPU-minutes."]}}